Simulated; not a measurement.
{"formula": "K3SmTb2O6", "space_group": "C2/m", "property": "effective masses", "method": {"name": "r²SCAN without spin–orbit coupling or phonons, as the bare bands' conductivity masses, averaged over each edge's carriers at 300 K", "program": "Our DFT code and BoltzTraP2 26.3.1", "known_error": "We have no test with 4f electrons in the core, and in our tests against HSE06 with spin–orbit coupling, r²SCAN's mean masses were 8% off for the electrons of 12 semiconductors and 13% off for the holes of nine, which were mostly too light."}, "notes": ["A carrier's mass is the harmonic mean over directions.", "The distance to the next band is the least at one k-point, among the states within 0.1 eV of the edge.", "Real 4f levels, which are left out, can lie within the gap, and then take the place of a band edge.", "Coordinates of k are in the reciprocal axes of the conventional cell.", "The remaining notes are on the crystal's structure and ground state.", "Sm and Tb are calculated as trivalent, with their 4f electrons held in the core, so those moments and levels are left out. Their PAW files are pslibrary's, regenerated with an added f projector that was set by agreement with VASP.", "The gap in r²SCAN is usually too narrow, unless a real 4f level lies inside it."], "structure": {"cell": {"a": 6.07, "b": 10.513, "c": 6.531, "beta": 108.04}, "sites": [["K", "2a", 0, 0, 0], ["K", "4g", 0, 0.3326, 0], ["Sm", "2d", 0, 0.5, 0.5], ["Tb", "4h", 0, 0.1666, 0.5], ["O", "4i", 0.2241, 0, 0.6885], ["O", "8j", 0.2321, 0.3307, 0.6883]], "relaxed_in": "r²SCAN", "starting_structure": "a calculated one from the Alexandria database"}, "values": {"electron_mass_mₑ": 0.69, "electron_masses_by_direction_mₑ": {"at 10° from [101]": 0.68, "across that direction": 0.69}, "electron_density_of_states_mass_mₑ": 1.5, "effective_density_of_conduction_states_at_300_K_per_cm3": 4.5e+19, "conduction_bottom_at": "zone-boundary point k = (0, 1, 0)", "distance_to_the_next_conduction_band_eV": 0.72, "hole_mass_mₑ": 2.3, "hole_masses_by_direction_mₑ": {"along a": 1.7, "along b": 1.8, "normal to the ab plane": 7.4}, "hole_density_of_states_mass_mₑ": 4.4, "effective_density_of_valence_states_at_300_K_per_cm3": 2.3e+20, "valence_top_at": "Γ", "distance_to_the_next_valence_band_eV": 0.0}, "ground_state": {"method": "r²SCAN", "program": "our DFT code", "energy_above_hull_meV_per_atom": 2, "magnetic_order_without_4f_moments": "none"}, "notes_on_the_results": {"notes": ["Two bands meet at the valence top, to within 5 meV.", "The remaining notes are on the crystal's structure and ground state.", "Sm's empty 4f level may really lie below the conduction band, and narrow the gap. Tb's filled 4f level can really lie above the anions' bands, and narrow the gap greatly."]}, "run_times": {"this_property": ["Our DFT code, r²SCAN single point with band energies, 5 runs (12 atoms, 48 k-points): from 9 s (bands at 258 k-points) to 23 s (bands at 320 k-points) on 16 vCPUs (Intel Xeon), summing to 74 s.", "BoltzTraP2, band interpolation and Boltzmann transport (12 atoms, 8 bands, 584 irreducible k-points): 7 s on 4 vCPUs (AMD EPYC).", "Together these used 20 vCPU-minutes."]}}